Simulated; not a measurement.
{"reaction": "SnF(OH)3 → Sn(OH)3 + F", "what": "Loss of F from fluorotrihydroxotin as a radical, in the gas", "ligands": {"OH": "hydroxo"}, "about": "Each species is calculated as one uncharged molecule in vacuum, in its lowest form found, whatever its form in a real solid, liquid or vapour. Molecules are chosen to fill series, and some have never been made.", "series": ["Loss of F from MF(OH)3 as a radical, in the gas", "Loss of X from Sn(OH)3X as a radical, in the gas", "Loss of F from SnFZ3 as a radical, in the gas", "Loss of F from SnFₙ(OH)₄₋ₙ as a radical, in the gas"], "method": {"program": "The DFT code, in Gaussian basis sets, with all electrons and scalar relativity (X2C).", "structures": "Shapes, conformers and spins were searched with the learned potential OrbMol-v2. The lowest few of each spin were then relaxed in PBE0-D3(BJ), which also gave the harmonic vibrations. That used x2c-TZVPPall on C and H, and the energies' basis on other atoms.", "energies": "Single points on those structures, each with a search for lower electronic states, in x2c-TZVPPall (quadruple zeta from K on) with added diffuse functions, and with no counterpoise correction. Open shells are unrestricted, and so is a singlet where that lowers it. Each species has the spin that is lowest in ωB97M-V, which is the main method. ωB97M(2) is a double hybrid.", "CCSD(T)": "On restricted Hartree–Fock orbitals, in x2c-TZVPPall, plus MP2's change on going to x2c-QZVPPall with added diffuse functions. Hf to Hg instead have cc-pwCVTZ-PP and cc-pwCVQZ-PP, with core potentials. The valence is correlated, with any shells just under it, and the rest is frozen. It isn't extrapolated to a complete basis.", "thermal_terms": "An ideal gas at 1 bar, of rigid rotors with PBE0-D3(BJ)'s unscaled harmonic vibrations. The entropy of modes under about 100 cm⁻¹ is damped by Grimme's formula. Only one conformer counts, so entropies and free energies of floppy molecules are rough. All the methods share these terms, and the spin–orbit shift.", "charges_and_bond_orders": "Intrinsic charges and spin populations come from the DFT code's own form of intrinsic atomic orbitals, and bond orders are Wiberg–Mayer indices in similar orbitals.", "spin_orbit_coupling": "Its shift is that of self-consistent two-component PBE0, in a triple-zeta basis with spin–orbit core potentials on heavy atoms. A light degenerate radical has its first-order lowering instead, and a free F, Cl or Br atom has its hydride's shift plus that lowering (an atom's from the DFT code's built-in PBE atom)."}, "check_against_measurements": "On 36 measured main-group bond enthalpies (nearly all to H, halogens or alkyls, and none of them to Ga or In), ωB97M-V is off by a mean of 10 kJ/mol (3.1%), and passes the marks that were set beforehand. Its changes between like molecules are 18% off, and 40 of the 40 clear ones have the right sign. The other methods' mean errors are PBE0-D3(BJ) 4.7% on 39, r²SCAN-D4 5.4% on 39, ωB97M(2) 3.3%, CCSD(T) 3.3% on 38. Cases that the two ωB97M functionals were probably fitted to don't count for those.", "check_of_the_search": "Of 139 random reactions that were searched again, with 2.5 times the effort and other random starts, 0 of 263 species and 2 of 32 saddles came out over 4 kJ/mol lower. The largest fall in a barrier was 41 kJ/mol (13%). The reaction enthalpies moved by a mean of 0.1 kJ/mol (0.04%). That leaves out 1 whose repeat hadn't ended.", "products_less_reactants": {"enthalpy_at_298_K_kJ_per_mol": {"ωB97M-V": 469.1, "PBE0-D3(BJ)": 454.1, "r²SCAN-D4": 459.9, "ωB97M(2)": 472.5, "CCSD(T)": 474.4}, "agreement": "The 5 values agree on its sign. They span 20 kJ/mol, or 4% of ωB97M-V's.", "its_parts_kJ_per_mol": {"ωB97M-V electronic energy": 476.0, "spin–orbit shift": -1.9, "PBE0-D3(BJ) zero-point energy": -8.7, "heating to 298 K": 3.7}, "PBE0-D3(BJ)_entropy_at_298_K_J_per_mol_K": 132, "ωB97M-V_Gibbs_energy_at_1_bar_kJ_per_mol": {"298 K": 430, "500 K": 403, "700 K": 377}, "D3(BJ)_dispersion's_part_of_PBE0's_value_kJ_per_mol": 1.7}, "the_broken_bond_in_PBE0-D3(BJ)": {"ligand": "F", "distances_Å": {"Sn–F": 1.911}, "bond_order": 0.58, "relaxed_force_constant_N_per_m": 344, "ligand's_intrinsic_charge_e": -0.6, "ligand's_Bader_charge_e": -0.73, "electronic_energy_to_part_the_unrelaxed_fragments_kJ_per_mol": 475, "their_relaxation_afterwards_kJ_per_mol": {"the rest": -15, "the ligand": 0}}, "ceilings_on_the_rate": {"method": "A rough ceiling, as no path was searched: the equilibrium constant, times the rate at which the two products would rejoin if every collision of hard spheres 5 Å across did so, and at most kT/h. A barrier to rejoining, a change of spin or the need to line up makes the real rate lower, perhaps by powers of ten. It's the forward rate alone, in the high-pressure limit, so a small molecule at a reactor's pressure can be far slower, and a surface far faster. The rates aren't checked against measurements, and an error of 10 kJ/mol changes one 8-fold at 300 °C. The methods share their entropies, whose error can be tenfold too, and isn't in the spread.", "200 °C": {"log10_of_the_rate_per_s": {"ωB97M-V": -34.9, "PBE0-D3(BJ)": -33.3, "r²SCAN-D4": -33.9, "ωB97M(2)": -35.3, "CCSD(T)": -35.5}, "spread_across_methods_in_powers_of_ten": 2.2, "in_ωB97M-V": {"set_by": "the products' parting", "ΔH_kJ_per_mol": 470, "log10_of_the_prefactor_of_exp(−ΔH/RT)_per_s": 16.9}}, "300 °C": {"log10_of_the_rate_per_s": {"ωB97M-V": -25.9, "PBE0-D3(BJ)": -24.6, "r²SCAN-D4": -25.1, "ωB97M(2)": -26.2, "CCSD(T)": -26.4}, "spread_across_methods_in_powers_of_ten": 1.8, "in_ωB97M-V": {"set_by": "the products' parting", "ΔH_kJ_per_mol": 470, "log10_of_the_prefactor_of_exp(−ΔH/RT)_per_s": 16.9}}, "400 °C": {"log10_of_the_rate_per_s": {"ωB97M-V": -19.6, "PBE0-D3(BJ)": -18.5, "r²SCAN-D4": -18.9, "ωB97M(2)": -19.9, "CCSD(T)": -20.0}, "spread_across_methods_in_powers_of_ten": 1.6, "in_ωB97M-V": {"set_by": "the products' parting", "ΔH_kJ_per_mol": 470, "log10_of_the_prefactor_of_exp(−ΔH/RT)_per_s": 16.8}}}, "species": [{"species": "SnF(OH)3", "name": "fluorotrihydroxotin", "formula": "H3FO3Sn", "spin": "singlet", "starts_relaxed": {"by the learned potential": 32, "by DFT, until clearly higher": 4}, "in_PBE0-D3(BJ)": {"bonds_to_the_centre": [{"ligand": "F", "count": 1, "distances_Å": {"Sn–F": 1.911}, "bond_order": 0.58, "relaxed_force_constant_N_per_m": 344, "ligand's_intrinsic_charge_e": -0.6}, {"ligand": "OH", "count": 3, "distances_Å": {"Sn–O": 1.931}, "bond_order": 0.79, "relaxed_force_constant_N_per_m": 368, "ligand's_intrinsic_charge_e": -0.45}], "angles_degrees": {"F–Sn–O": [105, 109, 110], "O–Sn–O": [107, 113]}, "centre's_charge_e": {"intrinsic": 1.97, "Bader": 2.53}, "dipole_moment_D": 1.23, "highest_filled_level_eV": -9.54, "orbital_gap_eV": 7.35, "zero_point_energy_kJ_per_mol": 108.7, "entropy_at_298_K_J_per_mol_K": 388, "strongest_harmonic_infrared_bands_[cm⁻¹,km/mol]": [[185, 98], [662, 110], [672, 110], [885, 136], [3892, 195]], "atoms_Å": "Sn 0.000 0.000 0.000; F 0.357 -1.501 -1.129; O 1.557 0.377 1.078; H 2.056 1.130 0.752; O -0.344 1.577 -1.071; H -1.167 1.544 -1.563; O -1.525 -0.543 1.062; H -1.689 -1.487 1.002"}}, {"species": "Sn(OH)3", "name": "trihydroxotin", "formula": "H3O3Sn", "spin": "doublet", "⟨S²⟩_in_ωB97M-V": 0.757, "starts_relaxed": {"by the learned potential": 40, "by DFT, until clearly higher": 4}, "in_PBE0-D3(BJ)": {"bonds_to_the_centre": [{"ligand": "OH", "count": 3, "distances_Å": {"Sn–O": 1.972}, "bond_order": 0.8, "relaxed_force_constant_N_per_m": 283, "ligand's_intrinsic_charge_e": -0.46}], "angles_degrees": {"O–Sn–O": [105, 106]}, "centre's_charge_e": {"intrinsic": 1.38, "Bader": 1.81}, "centre's_intrinsic_spin_population": 0.57, "dipole_moment_D": 1.9, "highest_filled_level_eV": -6.86, "orbital_gap_eV": 2.94, "zero_point_energy_kJ_per_mol": 100.0, "entropy_at_298_K_J_per_mol_K": 361, "strongest_harmonic_infrared_bands_[cm⁻¹,km/mol]": [[587, 25], [596, 221], [812, 40], [822, 139], [3885, 241]], "atoms_Å": "Sn 0.000 0.000 0.000; O 0.041 1.365 -1.423; H 0.825 1.919 -1.396; O 0.592 0.929 1.636; H 0.286 0.510 2.444; O -1.906 -0.415 0.289; H -2.398 -0.538 -0.526"}}, {"species": "F", "name": "fluorine atom", "formula": "F", "smiles": "[F]", "spin": "doublet", "⟨S²⟩_in_ωB97M-V": 0.752}], "run_times": ["search over shapes, conformers and spins, with the learned potential OrbMol-v2, 2 runs (7 to 8 atoms): 54 to 76 s each on 4 vCPUs (AMD EPYC).", "PBE0-D3(BJ) relaxations and vibrations, in the DFT code, 3 runs (1 to 8 atoms): 4 to 380 s each on 4 vCPUs (AMD EPYC).", "single points in four functionals, with PBE0's charges and bond orders, in the DFT code, 3 runs (1 to 8 atoms): 3 to 73 s each on 4 vCPUs (AMD EPYC).", "PBE0 single points without and with spin–orbit coupling, in the DFT code, 3 runs (2 to 8 atoms): 3 to 38 s each on 4 vCPUs (AMD EPYC).", "CCSD(T) in a triple-zeta basis, and MP2 in a quadruple-zeta one, in the DFT code, 2 runs (7 to 8 atoms): 35 to 89 s each on 8 vCPUs (AMD EPYC).", "CCSD(T) in a triple-zeta basis, and MP2 in a quadruple-zeta one, in the DFT code (1 atoms): 4 s on 4 vCPUs (AMD EPYC).", "PBE0-D3(BJ) single points of the two unrelaxed fragments, in the DFT code (7 atoms): 7 s on 4 vCPUs (AMD EPYC)."]}